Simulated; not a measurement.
{"formula": "NiSnTeO6", "space_group": "P-31c", "property": "surface energy and band edges", "of": {"face": "(0 0 0 1)", "termination": "half a plane of NiTe, with 3 O at 1.07 Å beneath it as cut"}, "method": {"name": "r²SCAN+U (U = 2.4 eV on Ni) on a slab, with HSE06 for the band edges that are marked so", "program": "dft", "known_error": "Magnets with a gap are untested, and on ten faces of other crystals ionisation energies were on average 0.8 eV too low in r²SCAN and 0.4 eV off in HSE06, and up to 1.7 and 1.1 too low. No slab in those tests had a U."}, "notes": ["The slab was started in the crystal's magnetic order, and no other was tried at the face.", "The band edges are the crystal's own, and leave out the face's states in the gap.", "The moments are sizes, for each element's outermost atoms, however deep those lie. Each is within a sphere whose radius is about 0.4 of its atom's shortest bond, so a change in that bond at the face changes the value by that alone.", "The cut leaves half of one plane on each side, and a face that ends in a whole plane can have very different values.", "The cut breaks 13.5 Ni–O (2.04 Å) and 13.5 Te–O (1.93 Å) bonds per nm², for the two new faces together.", "With a U, the d or f electrons at a face may have several states, and no other was sought.", "The slab is bare and stoichiometric. A learned potential (PET-OMat) chose its cut and starting positions, from which r²SCAN+U relaxed it, with its middle held. A reconstruction may have been missed.", "The values leave out spin–orbit coupling.", "The remaining notes are on the crystal's structure and ground state.", "In our tests on oxides of divalent Mn or Ni, the gap in r²SCAN with a U was mostly too narrow, by up to 1.8 eV.", "r²SCAN+U can choose the wrong magnetic order, or give one to a crystal that really has none."], "caution": "Some of these results are doubtful; see the notes after them.", "structure": {"cell": {"a": 5.073, "c": 8.894}, "sites": [["Ni", "2c", "1/3", "2/3", 0.25], ["Sn", "2b", 0, 0, 0], ["Te", "2d", "2/3", "1/3", 0.25], ["O", "12i", 0.0173, 0.3512, 0.6296]], "relaxed_in": "r²SCAN+U (U = 2.4 eV on Ni)", "starting_structure": "a calculated one from the Alexandria database", "slab": {"atoms": 108, "thickness_A": 26.7, "surface_cell": {"a": 5.07, "b": 8.79, "gamma": 90.0}}}, "values": {"surface_energy_J_per_m2": 1.85, "ionisation_energy_eV": 7.02, "electron_affinity_eV": 5.63, "ionisation_energy_hse06_eV": 7.75, "electron_affinity_hse06_eV": 5.44, "gap_at_face_eV": 0.3, "filled_surface_states_above_valence_top_eV": 1.09, "tensile_surface_stress_averaged_over_directions_N_per_m": -1.6, "outer_atoms_move_out_from_slab_middle_A": {"Ni": -1.3, "Te": -0.1}, "moment_within_spheres_of_topmost_atoms_μB": {"Ni": 1.63}, "their_moment_within_spheres_in_the_crystal_μB": {"Ni": 1.69}}, "ground_state": {"method": "r²SCAN+U", "program": "dft", "energy_above_hull_meV_per_atom": 40, "magnetic_order": "antiferromagnetic"}, "notes_on_the_results": {"notes": ["Relaxing forms new O–O bonds of 1.58 Å.", "It moves Ni atoms by up to 1.5 Å, so the values are of a face that has rearranged, and may no longer end as it was cut.", "Another cut of this face gives 1.6 J/m², as the mean of its two sides.", "Another cut of this face gives 1.6 J/m².", "The remaining notes are on the crystal's structure and ground state.", "The crystal lies 40 meV per atom above another structure of this formula, one built by analogy with a form of NiPtTeO₆, in space group P4_2nm."]}, "run_times": {"this_property": ["The learned potential PET-OMat, first guess at the structure, which DFT may not use (18 atoms): 11 s on 4 vCPUs (AMD EPYC).", "The learned potential PET-OMat, screening and relaxations of candidate slabs, 4 runs: from 86 s (at most 96 atoms, 1 face) to 6.5 min (at most 96 atoms, 11 faces) on 16 vCPUs (AMD EPYC), summing to 14 min.", "r²SCAN+U relaxation in a fixed cell (72 atoms, 8 k-points, spin-polarised, cell with vacuum, 6 steps): 91 s on 16 vCPUs (AMD EPYC).", "r²SCAN+U relaxation in a fixed cell (54 atoms, 8 k-points, spin-polarised, cell with vacuum, 5 steps): 6 s on one H100 GPU.", "r²SCAN+U single point, 2 runs (spin-polarised, cell with vacuum): 6 s (54 atoms, 24 k-points) and 8 s (72 atoms, 18 k-points) on one H100 GPU.", "r²SCAN+U single point, 2 runs (18 atoms, spin-polarised): 1.8 min (198 k-points) and 1.9 min (192 k-points) on 4 vCPUs (Intel Xeon 6975P-C).", "r²SCAN+U relaxation in a fixed cell, 8 runs (spin-polarised, cell with vacuum): from 30 s (36 atoms, 16 k-points, 7 steps) to 6.0 min (108 atoms, 15 k-points, 8 steps) on 16 vCPUs (AMD EPYC), summing to 23 min.", "r²SCAN+U single point, 14 runs (spin-polarised): from 15 s (36 atoms, 16 k-points, cell with vacuum) to 6.1 min (108 atoms, 24 k-points, cell with vacuum) on 16 vCPUs (AMD EPYC), summing to 30 min.", "r²SCAN+U single point, 2 runs (spin-polarised): 16 s (18 atoms, 48 k-points) and 41 s (36 atoms, 9 k-points, cell with vacuum) on 4 vCPUs (AMD EPYC).", "r²SCAN+U single point with band energies, 5 runs (spin-polarised, cell with vacuum): from 57 s (54 atoms, 16 k-points, bands at 14 k-points) to 12 min (108 atoms, 24 k-points, bands at 29 k-points) on 16 vCPUs (AMD EPYC), summing to 35 min.", "r²SCAN+U single point with band energies (18 atoms, 48 k-points, bands at 1 k-point, spin-polarised): 18 s on 4 vCPUs (AMD EPYC).", "HSE06 single point (18 atoms, 48 k-points, spin-polarised): 39 s on 16 vCPUs (AMD EPYC).", "HSE06 single point, 5 runs (spin-polarised, cell with vacuum): from 1.9 min (36 atoms, 9 k-points) to 16 min (72 atoms, 8 k-points) on 16 vCPUs (AMD EPYC), summing to 43 min.", "Together these used 39 vCPU-hours and 19 s of an H100.", "These runs were for 5 cuts of its faces together."]}}